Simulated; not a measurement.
{"property": "core-level binding energies and their shifts (XPS)", "surface": "bare CoSi₂(111), ending in a Si–Co–Si trilayer", "species": "SiH4 (silane), after a reaction on the surface. It is split into SiH3 (bonded to the surface's Co) and H (bonded to the surface's Co and Si). Within the adsorbate 1 Si–H bond opened.", "structure_from": "r²SCAN+rVV10 in our DFT code relaxed it, after a search with a learned potential. That search was for the whole adsorbate and met this product on the way, so other products may lie lower, and the barrier to it wasn't calculated. In that functional it lies at -1.72 eV from the clean slab and the free adsorbate.", "series": ["Core levels of the products of the adsorption of the hydrides of Si, P, S and Cl on bare CoSi₂(111), ending in a Si–Co–Si trilayer, changing the element", "Core levels of the products of the adsorption of the chlorosilanes on bare CoSi₂(111), ending in a Si–Co–Si trilayer, changing the number of Cl", "Core levels of the products of the adsorption of the methylsilanes on bare CoSi₂(111), ending in a Si–Co–Si trilayer, changing the number of methyl groups", "Core levels of the products of the adsorption of the dimethylaminosilanes on bare CoSi₂(111), ending in a Si–Co–Si trilayer, changing the number of amino groups", "Core levels of the products of the adsorption of SiHx on bare CoSi₂(111), ending in a Si–Co–Si trilayer, changing the number of H", "Core levels of the products of the adsorption of the compounds SiX4 on bare CoSi₂(111), ending in a Si–Co–Si trilayer, changing the ligands", "Core levels of the products of the adsorption of the compounds MH4 on bare CoSi₂(111), ending in a Si–Co–Si trilayer, changing the central atom M", "Core levels of the products of the adsorption of SiH4 on bare silicides and aluminides, changing the compound"], "slab": "The slab was cut from the bulk crystal, with 3 Si–Co–Si trilayers. The lowest is held at the bulk's places. Here its cell has 55 Si, 27 Co and 4 H in all, on 1.10 nm², which makes 0.91 of the added species per nm².", "definition": "A binding energy is the energy that takes one electron out of that atom's core shell, with the other electrons relaxed and the nuclei held, as in the main line of an X-ray photoelectron spectrum (XPS). It counts from the Fermi level. For a shift from a gas, the clean face's work function is added. A shift is this line less the other, so that a positive one is a higher binding energy. Its initial-state part is the change in the depth of the shell's Kohn–Sham level without a hole, and its final-state part is the rest, which is negative where the hole is better screened. Satellites, multiplets and vibrations are left out.", "method": "Plane-wave PAW DFT in VASP 6.6.1, in r²SCAN, RPBE and PBEsol, all on that one structure, with a cutoff of 450 eV, real-space projectors, Gaussian smearing of 0.15 eV, a shifted 3×3 mesh, and the Coulomb kernel cut off across the vacuum. The PAW files are Si_GW, Co and H. Each energy is the difference of two self-consistent total energies, with and without the hole (ΔSCF). The hole is spherical and has no spin, and the rest of the core is frozen. The runs have no spin. The electron goes to the Fermi level. Our own classical correction, for a charge and its mirror image with the calculated dipole, takes out the repulsion of the hole's periodic images. Charges are Bader's, from critic2, and count the hole's own. They're only a rough guide to a shift, since a hole makes its atom's basin swell, and the border between two atoms of one element moves easily. So a species' gain of Bader electrons overstates what the hole draws from the slab, most of all where its atom is bonded to the surface. A bond here is a distance within about 0.4 Å of the sum of two covalent radii. For H that is 0.3 Å, so a line's fragment may be named without an H that bridges to the surface.", "scale": "The calculation gives only differences, so each functional is made to match one measured line of each element, which no shift depends on: Si 2p3/2 at 107.1 eV in SiH4 gas (our estimate from the 107.3 eV that Ozaki et al., 2016 give for Si 2p, which we take for the doublet's centre); Co 2p3/2 at 778.06 eV from the Fermi level in CoTe₂ (as given by Shelke et al., 2025).", "known_errors": "Our lab check was on faces of metals, clean and with atoms or small molecules. r²SCAN missed 19 measured shifts of the substrate's own top atoms by 0.07 eV on average, or 20% of their mean size (RPBE by 0.06 eV and PBEsol by 0.06 eV), and by 0.1 at most, and had the right sign in 15 of the 15 of 0.2 eV or more. It missed 34 binding energies by 0.20 eV on average, or 0.05% (RPBE by 0.26 eV and PBEsol by 0.27 eV), and by 0.7 at most. In a change of those from one species or surface to another it missed by 0.29 eV, or 23% of the changes' mean size. That met our own marks. It had no case like this one, with such a species on this sort of substrate, so these values' errors may be larger. The scale of Co is set in a metallic crystal, and carries over to other materials less well. On such scales r²SCAN's binding energies of gases were off from measurements by -0.1 to +0.1 eV for Sn, -1.2 to -0.3 eV for Ti, -1.1 to -0.3 eV for Cr, +0.3 to +0.4 eV for Fe and +0.2 to +0.9 eV for Co (at most 0.3%), and no other element was tested. A distance between such a line and another element's has that error too, and shifts between like compounds should be surer. On the molecules by which we chose the PAW files, r²SCAN's shifts differed on average from those of all-electron PySCF, whose whole core relaxes, by 0.18 eV for Si (7%; 6 molecules; 0.11 eV in the final-state part alone) and 0.04 eV for Co (5%; 2 molecules; 0.17 eV in the final-state part alone). In tests on Al, Cu or Ru, a line moved by 0.02 eV on average and 0.07 at most with the holes twice as far apart, at the same coverage (6 holes, in PBEsol); by 0.01 eV on average and 0.02 at most with a finer k-mesh (6 holes, in PBEsol); by 0.04 eV on average and 0.14 at most with a cutoff of 600 eV and exact projectors (6 holes, in r²SCAN). At the top of a tall species the holes' distance moved one by 0.11 eV. No thicker slab of a metal was tested. No shift of a surface species from a free molecule was checked against measurements, and such a one also has the error of the face's vacuum level. The lines are for this coverage, and include the field of the species in the other cells. In three PBEsol tests outside metals, a quarter of the coverage moved a line by 0.14 to 0.37 eV, or 14 to 27% of the species' change to the vacuum level. A line also depends on its structure: bonds 0.02 Å shorter moved one molecule's Hf 4f by 0.22 eV.", "substrate": {"about": "Its own lines are of a hole in a supercell of 81 atoms of the bulk crystal, at the slab's calculated lattice. The scales' crystals have lattices of their own, so even a pure metal's line can differ a little from the one that sets its scale.", "binding_energy_eV": {"Co 2p3/2": {"r²SCAN": 778.54, "RPBE": 778.61, "PBEsol": 778.59}, "Si 2p3/2": {"r²SCAN": 99.39, "RPBE": 99.5, "PBEsol": 99.58}}, "clean_face's_work_function_eV": {"r²SCAN": 5.29, "RPBE": 5.06, "PBEsol": 5.2}, "work_function_with_the_species_in_r²SCAN_eV": 5.34}, "lines": [{"line": "Si 2p3/2", "atom": "Si1", "which_is": "Si in SiH3, bonded to 3 H, and to Co of the surface", "atoms_like_it_with_itself": 1, "bond_lengths_ang": {"H": [1.49, 1.5, 1.5], "surface Co": [2.36]}, "height_over_the_clean_face's_outermost_heavy_atom_ang": 1.9, "binding_energy_eV": {"r²SCAN": 99.12, "RPBE": 99.22, "PBEsol": 99.25}, "shifts": [{"from": "the substrate's own line", "eV": {"r²SCAN": -0.27, "RPBE": -0.27, "PBEsol": -0.33}, "initial-state_part_in_r²SCAN_eV": -1.04, "final-state_part_in_r²SCAN_eV": 0.77}, {"from": "free SiH4's Si bonded to 4 H", "eV": {"r²SCAN": -2.69, "RPBE": -2.82, "PBEsol": -2.65}, "initial-state_part_in_r²SCAN_eV": 0.5, "final-state_part_in_r²SCAN_eV": -3.19}], "in_r²SCAN": {"bader_charge_without_and_with_the_hole_e": [1.97, 1.07], "species'_gain_of_bader_electrons_with_the_hole": 0.91, "correction_for_the_hole's_images_already_included_eV": -0.03}}, {"line": "Co 2p3/2", "atom": "Co2", "which_is": "surface Co bonded to 7 Si, and to Si of the species", "atoms_like_it_with_itself": 1, "bond_lengths_ang": {"Si": "2.23 to 2.40", "species Si": [2.36]}, "height_over_the_clean_face's_outermost_heavy_atom_ang": -0.5, "binding_energy_eV": {"r²SCAN": 778.54, "RPBE": 778.58, "PBEsol": 778.57}, "shifts": [{"from": "the substrate's own line", "eV": {"r²SCAN": 0.0, "RPBE": -0.02, "PBEsol": -0.03}, "initial-state_part_in_r²SCAN_eV": 0.1, "final-state_part_in_r²SCAN_eV": -0.1}], "in_r²SCAN": {"bader_charge_without_and_with_the_hole_e": [-1.15, -0.84], "correction_for_the_hole's_images_already_included_eV": 0.0}}, {"line": "Si 2p3/2", "atom": "Si3", "which_is": "surface Si bonded to H, 3 Co and 2 Si", "atoms_like_it_with_itself": 1, "bond_lengths_ang": {"H": [1.71], "Co": [2.21, 2.23, 2.25], "Si": [2.59, 2.6]}, "height_over_the_clean_face's_outermost_heavy_atom_ang": 0.0, "binding_energy_eV": {"r²SCAN": 99.08, "RPBE": 99.18, "PBEsol": 99.28}, "shifts": [{"from": "the substrate's own line", "eV": {"r²SCAN": -0.31, "RPBE": -0.32, "PBEsol": -0.3}, "initial-state_part_in_r²SCAN_eV": -0.14, "final-state_part_in_r²SCAN_eV": -0.17}], "in_r²SCAN": {"bader_charge_without_and_with_the_hole_e": [0.88, -0.19], "correction_for_the_hole's_images_already_included_eV": 0.0}}, {"line": "Co 2p3/2", "atom": "Co4", "which_is": "surface Co bonded to H and 7 Si", "atoms_like_it_with_itself": 1, "bond_lengths_ang": {"H": [1.6], "Si": "2.25 to 2.37"}, "height_over_the_clean_face's_outermost_heavy_atom_ang": -0.5, "binding_energy_eV": {"r²SCAN": 778.43, "RPBE": 778.49, "PBEsol": 778.49}, "shifts": [{"from": "the substrate's own line", "eV": {"r²SCAN": -0.11, "RPBE": -0.12, "PBEsol": -0.11}, "initial-state_part_in_r²SCAN_eV": 0.04, "final-state_part_in_r²SCAN_eV": -0.15}], "in_r²SCAN": {"bader_charge_without_and_with_the_hole_e": [-0.9, -0.65], "correction_for_the_hole's_images_already_included_eV": 0.0}}], "agreement_of_the_functionals": {"shifts_whose_sign_they_agree_on": 4, "shifts_whose_sign_they_disagree_on": 0, "other_shifts_within_0.1_eV_of_zero_in_one_or_more": 1, "their_mean_span": "0.06 eV, or 8% of the shifts' mean size"}, "clean_face's_top_atoms'_binding_energies_in_r²SCAN_eV": ["Si bonded to 3 Co and 3 Si, 0.0 Å deep: 98.54", "Co bonded to 7 Si, 0.7 Å deep: 778.24", "Si bonded to 4 Co and 3 Si, 1.4 Å deep: 99.23", "Si bonded to 4 Co, 2.9 Å deep: 99.33"], "structure": {"about": "In Å, with z along the outward normal. The atoms with lines are numbered, and the rest of the species and the slab's nearest atoms follow.", "cell_ang": [[11.259, 0.0, 0.0], [-5.629, 9.75, 0.0], [0.0, 0.0, 21.0]], "atoms": ["Si1 0.00 0.00 0.00", "Co2 0.00 -0.03 -2.36", "Si3 -1.90 -1.08 -1.87", "Co4 -1.86 -3.27 -2.39", "H -1.16 0.74 0.60", "H -0.06 -1.38 0.59", "H 1.23 0.63 0.58", "H -1.91 -2.54 -0.97", "Co -3.72 -0.02 -2.51", "Si 1.93 -1.11 -1.88", "Si 0.02 2.19 -1.86", "Si 0.05 -4.39 -1.86", "Si -3.78 -4.39 -1.86", "Si -1.86 -5.42 -3.30", "Si 0.01 -2.17 -3.29", "Si -1.85 1.08 -3.32", "Si 1.88 1.05 -3.30", "Si -3.74 -2.19 -3.32", "Si -1.86 -3.27 -4.77", "Si 0.01 -0.02 -4.76"]}, "run_times": ["the ground state of a slab in VASP, in PBEsol and then RPBE and then r²SCAN (86 atoms): 1,908 s on 16 vCPUs (AMD EPYC).", "a core hole of a slab in VASP, in PBEsol and then RPBE and then r²SCAN, 4 runs (86 atoms): 1,177 to 4,346 s each on 16 vCPUs (AMD EPYC, Intel Xeon)."]}